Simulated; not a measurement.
{"formula": "BaF2", "space_group": "Fm-3m", "property": "the optical frequencies, with the atoms that move in each", "method": {"name": "lattice dynamics at Γ, starting from the crystal as relaxed in rev-vdW-DF2", "program": "VASP 6.6.1", "run_in": "rev-vdW-DF2", "as_run": ["VASP calculated the vibrations at Γ from displacements in rev-vdW-DF2, for the relaxed crystal."], "in_general": "The harmonic frequencies at the zone centre of the primitive cell are calculated in the ground state's own method and magnetic order, for a metal or an insulator. They leave out the longitudinal shift, anharmonicity and the rest of the zone, so they can't show that a crystal is stable. Against 15 or more crystals' measurements, r²SCAN's and HSE06's highest frequency was typically 2 or 3% off, more if soft. Our DFT code gives the force constants, or VASP the forces on displaced atoms, from which our own scripts take them. The scripts impose the crystal's symmetry and the acoustic sum rule, and find the modes."}, "notes": ["VASP calculated the vibrations at Γ from displacements in rev-vdW-DF2, for the relaxed crystal."], "values": {"lowest_optical_vibration_at_Γ_in_cm⁻¹": 181, "highest_vibration_at_Γ_without_the_longitudinal_shift_in_cm⁻¹": 242}, "structure": {"cell": {"a": 6.192}, "sites": [["Ba", "4a", 0, 0, 0], ["F", "8c", 0.25, 0.25, 0.25]], "relaxed_in": "rev-vdW-DF2", "starting_structure": "a measured one from the Crystallography Open Database"}, "notes_on_the_results": {"notes": ["Optical vibrations at Γ in cm⁻¹, each with the element that has the largest share of its kinetic energy: 181 (×3, 78% F), 242 (×3, 100% F). In a polar crystal these are the transverse frequencies.", "Each element's frequency in cm⁻¹, if one of its atoms moved in every primitive cell, all in step, with the other atoms held, as a root mean square over sites and directions: Ba 84 and F 206. The root mean square of all the frequencies at Γ, with the three acoustic ones as zero, is 175 cm⁻¹."]}, "run_times": {"this_calculation": ["VASP, rev-vdW-DF2 forces in one displaced cell for Γ phonons, 2 runs (3 atoms, 6×6×6 k-mesh): 23 to 29 s each on 16 vCPUs."]}}